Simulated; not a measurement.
{"step": "HCN* → CN* + H*", "face": "hexagonal MoSi₂(10-11)", "about": "Part of a network of reactions for the thermal atomic layer deposition of MoSi2 on itself. The slab was cut from the crystal at rev-vdW-DF2's lattice (a = 4.612, c = 6.600 Å), and is 6.8 Å thick, with its lowest 45% of atoms held and Si outermost. In rev-vdW-DF2 it had the lowest surface energy, by only 0.7%, of 24 endings of 6 low-index faces that aren't polar, each in its smallest cell, at chemical potentials midway between those of the film's equilibria with its two neighbouring solids. In rev-vdW-DF2's tests of this slab with Cl, CO and an adatom, a finer k-mesh than the energies' moved an energy of adsorption by up to 0.02 eV (1.5%), a wider cell (where the site was the same) by 0.02 eV (1.3%), and more held layers by 0.03 eV (2.0%), where the percentages are of those energies' mean size. The solid MoSi2 of a cycle's reactions is the usual form, against which this one's static energy is +0.028 eV an atom in rev-vdW-DF2. The film is taken to be this form of the crystal, though it may grow in another, or be amorphous.", "method": "Plane-wave PAW DFT in our DFT code. rev-vdW-DF2 made the structures and vibrations, from starts that learned potentials proposed, and r²SCAN+rVV10, optB88-vdW and RPBE are single points on those structures. optB88-vdW is close kin to rev-vdW-DF2, so their agreement shows little, and RPBE has no dispersion, so it binds large fragments too weakly. A star marks what is adsorbed. Each fragment is alone in its cell on a clean face, where a film that grows is crowded and rough. Energies are electronic, with no zero-point energy unless they say so. The slab is Mo18Si42, with its lowest 27 atoms held, in a cell of 1.07 nm² by 22.5 Å, with a dipole correction. Its k-mesh is 2×2 shifted for structures and 3×3 for energies, which are extrapolated from a Gaussian smearing of 0.2 eV. Each energy had a search for lower electronic states. rev-vdW-DF2's also tested for a magnet, and the other methods have spin only where it found one. Wavenumbers are with the slab held still, so by the reduced mass the stretch of a bond to one of its atoms is too low, by up to about half where that atom is much the lighter. Reactants and products are each at their lowest found, and apart, from runs that aren't among those timed here. Free molecules and solids were relaxed in rev-vdW-DF2 too, in cells and meshes of their own, and each method has one cutoff for them and the slab. Atoms count as bonded within 1.22 times the sum of their covalent radii plus 0.1 Å, and hollows of different stacking aren't told apart.", "search": "The learned potential PET-MAD began 18 scans and 40 guesses with the bonds half made, and refined the lowest, which it also tried at 24 other places. Another learned potential climbed from 32 copies of the lowest tops. A second search began from a low pose of HCN* that DFT had relaxed, and DFT also tried pulling that apart. DFT tried 2 of the lowest paths, and a lower one may exist. Moves between sites and conformers are taken to be faster than the step. One calculator jumped between all these structures, which is the likely cause of any warning on its trajectory's energy.", "known_errors": ["Against 15 barriers of small molecules on Ru, Rh, Ir and NiAl, derived from measurements (three are those of functionals that match molecular beams, one of them RPBE), the mean absolute error was 0.41 eV (46% of the mean size) in rev-vdW-DF2, 0.50 (55%) in r²SCAN+rVV10, 0.35 (39%) in optB88-vdW and 0.16 (18%) in RPBE. On average rev-vdW-DF2 put the 7 from the gas 0.56 eV (77%) too low, the 5 splittings on the surface 0.29 eV (31%) too low and the 3 recombinations 0.28 eV (22%) too high. In rev-vdW-DF2, 29 differences between them of over 0.2 eV (0.87 on average) were 58% off, and 86% had the right sign. So rev-vdW-DF2 missed our pass mark (0.2 eV and 25%, with differences under 50% off and 85% right in sign). RPBE met it. Trends between faces are barely tested. No measured case had a halogen, a precursor or a large ligand, or was on Mo or a silicide.", "A random 162 steps were searched again on PET-MAD alone, about three times as hard and from another seed. In rev-vdW-DF2 its top was over 0.1 eV lower (about 14% of a typical barrier) in 24, and that much higher in 11. Only 10 of the lower ones were converged saddles that lead to the products, and those were at most 0.5 eV lower.", "As a test of the program alone, VASP made r²SCAN+rVV10 single points on the same structures for 1099 steps of smaller fragments without spin. Its barriers differed from our DFT code's by a mean 0.004 eV (0.6% of their mean size), and by at most 0.03."], "outcome": "On the lowest proposed path DFT found no saddle, and its start relaxed straight to the products. The top is no stationary point: DFT relaxed it with its reacting coordinates held where PET-MAD's path was highest, and with springs on any other bond within the adsorbate that was about to part.", "top_above_the_reactants_eV": {"rev-vdW-DF2": 1.31, "r²SCAN+rVV10": 1.33, "optB88-vdW": 1.34, "RPBE": 1.08, "range": "0.26 eV, 21% of their mean size (0.03 eV without RPBE)"}, "top_above_the_free_molecule_eV": {"rev-vdW-DF2": -0.78, "r²SCAN+rVV10": -0.96, "optB88-vdW": -0.7, "RPBE": -0.08, "range": "0.88 eV, 140% of their mean size (0.26 eV without RPBE)", "signs": "agree"}, "reaction_energy_eV": {"rev-vdW-DF2": 0.34, "r²SCAN+rVV10": 0.26, "optB88-vdW": 0.29, "RPBE": 0.13, "range": "0.21 eV, 82% of their mean size (0.08 eV without RPBE)", "signs": "agree"}, "rates": {"about": "By transition-state theory, at kT/h over the highest in free energy of the top and the two sides, with no tunnelling, diffusion or count of equivalent paths. Where two fragments meet, a constant is per site, and is to be multiplied by both coverages. The adsorbate's atoms vibrate harmonically on a rigid slab, with imaginary modes and those under 50 cm⁻¹ raised to that, which understates the entropy of what is loosely bound.", "forward": {"rev-vdW-DF2_zero_point_change_to_the_top_eV": -0.2, "rev-vdW-DF2_prefactor_over_the_top_at_300_°C_per_s": "1.9e+14", "log10_rate_constant_per_s": {"r²SCAN+rVV10": [2.1, 4.4, 6.0], "optB88-vdW": [1.9, 4.2, 5.8], "RPBE": [4.7, 6.5, 7.8], "range_without_RPBE": [0.4, 0.3, 0.3]}}, "backward": {"rev-vdW-DF2_zero_point_change_to_the_top_eV": -0.07, "rev-vdW-DF2_prefactor_over_the_top_at_300_°C_per_s": "5.4e+13", "log10_rate_constant_per_s": {"rev-vdW-DF2": [4.0, 5.8, 7.0], "r²SCAN+rVV10": [3.0, 5.0, 6.4], "optB88-vdW": [3.2, 5.1, 6.5], "RPBE": [4.3, 6.0, 7.2], "range": [1.3, 1.0, 0.8], "range_without_RPBE": [1.0, 0.8, 0.6]}}, "from_the_gas": {"about": "Of an ideal gas that is trapped at every collision, and then either leaves or takes this step, on 15 sites a nm².", "collisions_per_site_and_s_at_10_Pa": [16000.0, 14000.0, 13000.0], "log10_chance_per_collision": {"rev-vdW-DF2": [0.0, 0.0, 0.0], "r²SCAN+rVV10": [0.0, 0.0, 0.0], "optB88-vdW": [0.0, 0.0, 0.0], "RPBE": [-1.3, -1.5, -1.6], "range": [1.3, 1.5, 1.6], "range_without_RPBE": [0.0, 0.0, 0.0]}}}, "in_rev-vdW-DF2": {"apart": {"HCN*": "C to 1 Mo and 1 Si; N to 1 Mo and 2 Si", "CN*": "C to 1 Mo and 1 Si; N to 1 Si", "H*": "H to 1 Mo and 1 Si"}, "along_the_path": {"top": {"eV_against_the_top_on_the_structures_mesh": 0.0, "parting_C1–H2_Å": 1.43, "bonded": "C to 1 Mo and 1 Si; H to 1 Mo; N to 1 Si"}, "after": {"eV_against_the_top_on_the_structures_mesh": -0.53, "parting_C1–H2_Å": 2.27, "bonded": "C to 1 Mo and 1 Si; H to 1 Mo and 1 Si; N to 1 Si"}}, "at_the_top": {"bonds_to_the_slab_Å": {"C1–Mo(s)": [1.99], "C1–Si(s)": [2.38], "H2–Mo(s)": [1.8], "N3–Si(s)": [1.84]}, "own_bonds_Å": {"C1–N3": 1.22}, "bader_charge_e": -1.06, "bader_charges_e": {"C1": 0.5, "H2": -0.05, "N3": -1.52}, "work_function_eV": {"clean": 5.07, "with_it": 5.0}, "d_band_centre_of_the_bonded_atoms_when_clean_eV": -0.1, "largest_move_of_a_slab_atom_Å": 1.0, "wavenumbers_cm-1": "621i 95i 175 366 389 440 574 1680 1740", "structure_Å": "C1 0.00 0.00 0.50; H2 1.33 0.53 0.57; N3 -0.71 -0.49 1.37; Mo(s) 0.81 0.76 -1.14; Si(s) -2.19 -0.91 0.36"}}, "notes": ["No barrier was sought between the gas and its adsorbed state."], "notes_on_the_results": {"doubts": ["CN* moves an atom of the slab by 0.99 Å, so it doesn't simply lie on the face as that was cut.", "The top moves an atom of the slab by 1.0 Å, so it doesn't simply lie on the face as that was cut."]}, "run_times": ["a search for a fragment's poses with the learned potential PET-MAD (63 atoms): 131 s on 16 vCPUs (Intel Xeon).", "a search for a step's saddles with the learned potential PET-MAD, 2 runs (63 atoms): 732 to 1,132 s each on 16 vCPUs (AMD EPYC, Intel Xeon).", "rev-vdW-DF2 search for a saddle and its ends in our DFT code, with the learned potential PET-MAD choosing the steps, 4 runs (63 atoms): 211 to 1,166 s each on 16 vCPUs (AMD EPYC, Intel Xeon).", "rev-vdW-DF2 relaxation of a slab in our DFT code (60 atoms): 35 s on 16 vCPUs (Intel Xeon).", "rev-vdW-DF2 single point on a slab in our DFT code, with a search for lower electronic states, 3 runs (60 to 63 atoms): 17 to 265 s each on 16 vCPUs (AMD EPYC, Intel Xeon).", "r²SCAN+rVV10 single point on a slab in our DFT code, with a search for lower electronic states, 2 runs (60 to 63 atoms): 61 to 74 s each on 16 vCPUs (AMD EPYC).", "optB88-vdW single point on a slab in our DFT code, with a search for lower electronic states, 2 runs (60 to 63 atoms): 31 to 101 s each on 16 vCPUs (AMD EPYC, Intel Xeon).", "RPBE single point on a slab in our DFT code, with a search for lower electronic states, 2 runs (60 to 63 atoms): 17 to 34 s each on 16 vCPUs (AMD EPYC, Intel Xeon).", "searches for saddles and their ends with a learned potential, and not DFT (63 atoms): 40 s on one shared H100.", "rev-vdW-DF2 force constants of an adsorbate by finite differences in our DFT code (63 atoms): 137 s on 16 vCPUs (AMD EPYC)."]}